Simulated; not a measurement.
{"formula": "Cr4V2O9", "space_group": "P-3c1", "property": "effective masses", "method": {"name": "r²SCAN+U without spin–orbit coupling or phonons, as the bare bands' conductivity masses, averaged over each edge's carriers at 300 K", "program": "The DFT code and BoltzTraP2 26.3.1"}, "notes": ["A carrier's mass is the harmonic mean over directions.", "The distance to the next band is the least at one k-point, among the states within 0.1 eV of the edge.", "The moments are held in their order, which a real crystal may have lost at 300 K. Another order, even of nearly the same energy, can halve or double a heavy mass.", "These masses can depend strongly on the U, and with the same U two codes differed by a quarter in one of our tests. Real carriers in such a crystal may hop as small polarons, which are left out.", "The remaining notes are on the crystal's structure and ground state.", "In our tests on oxides, the gap in r²SCAN with a U missed measured ones by 0.5 eV on average, and was about as often too wide as too narrow.", "r²SCAN+U can choose the wrong magnetic order, or give one to a crystal that really has none."], "caution": "Some of these results are doubtful; see the notes after them.", "structure": {"cell": {"a": 4.987, "c": 13.743}, "sites": [["Cr", "4d", "1/3", "2/3", 0.0134], ["Cr", "4d", "1/3", "2/3", 0.3186], ["V", "4c", 0, 0, 0.1491], ["O", "6f", 0.3064, 0, 0.25], ["O", "12g", 0.0268, 0.3635, 0.9174]], "relaxed_in": "r²SCAN+U (U = 1 eV on Cr and 1 eV on V)", "starting_structure": "a calculated one from the Alexandria database"}, "values": {"electron_mass_mₑ": 9.7, "electron_masses_by_direction_mₑ": {"in the ab plane": 7.0, "along c": 48}, "electron_density_of_states_mass_mₑ": 11, "effective_density_of_conduction_states_at_300_K_per_cm3": 9.5e+20, "conduction_bottom_at": "K", "distance_to_the_next_conduction_band_of_its_spin_eV": 0.0, "hole_mass_mₑ": 24, "hole_masses_by_direction_mₑ": {"in the ab plane": 30, "along c": 17}, "hole_density_of_states_mass_mₑ": 26, "effective_density_of_valence_states_at_300_K_per_cm3": 3.4e+21, "valence_top_at": "M", "distance_to_the_next_valence_band_of_its_spin_eV": 0.0}, "ground_state": {"method": "r²SCAN+U", "program": "dft", "energy_above_hull_meV_per_atom": 8, "magnetic_order": "antiferromagnetic"}, "notes_on_the_results": {"notes": ["The gap of these bands, 1.46 eV, is well under HSE06's, 2.90, but HSE06 can overstate the gaps of such compounds, so either may be the nearer.", "The interpolation failed our checks on a uniform k-mesh of 225 points, so these masses are from one of 576, with any finer points near the band edges."], "on_the_method": {"known_error": "We have no test on magnets or on bands as narrow as its electrons' and holes', whose masses depend strongly on the functional and the U, and whose real carriers often hop as small polarons."}}, "run_times": {"this_property": ["r²SCAN+U single point with band energies, 10 runs (30 atoms, 144 k-points, spin-polarised): from 22 s (bands at 4 k-points) to 3.8 min (bands at 366 k-points) on 16 vCPUs (AMD EPYC), summing to 20 min.", "BoltzTraP2, band interpolation and Boltzmann transport, 2 runs (30 atoms, 12 bands): 5 s (91 irreducible k-points) and 8 s (467 irreducible k-points) on 4 vCPUs (AMD EPYC).", "Together these used 5.3 vCPU-hours."]}}